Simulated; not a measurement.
{"formula": "Ta2NbO7F", "space_group": "Cmmm", "property": "elastic stiffness", "method": {"name": "r²SCAN, from the stresses under strains of about 1% with the atoms relaxed, at 0 K", "program": "dft", "known_error": "In our tests of r²SCAN on semiconductors and insulators without moments, the bulk modulus was typically 6% from the measured one (167 crystals), and the shear modulus 4%, mostly too high (57)."}, "notes": ["The constants are the independent ones, in Voigt's notation, with x along a and y in the plane of a and b.", "The first three moduli are a polycrystal's, as Hill's means of Reuss's and Voigt's bounds, and they give the sound speeds and the Debye temperature. The hydrostatic bulk modulus is a single crystal's, in the limit of zero pressure. The minimum conductivity is Cahill's estimate of what vibrations alone would carry in the same solid fully disordered, at high temperature, and isn't the crystal's.", "An elastically stable crystal can still have unstable vibrations.", "The values leave out spin–orbit coupling.", "The remaining notes are on the crystal's structure and ground state.", "The gap in r²SCAN is typically 20 to 30% too narrow, by our tests."], "structure": {"cell": {"a": 6.445, "b": 10.713, "c": 3.842}, "sites": [["Ta", "4i", 0, 0.3019, 0], ["Nb", "2a", 0, 0, 0], ["O", "2d", 0, 0, 0.5], ["O", "4j", 0, 0.3147, 0.5], ["O", "8p", 0.1913, 0.1464, 0], ["F", "2b", 0.5, 0, 0]], "relaxed_in": "r²SCAN", "starting_structure": "a calculated one, made by putting other elements into a structure from the Materials Project or the Crystallography Open Database and relaxing it with the learned potential PET-OMat"}, "values": {"bulk_modulus_GPa": 250, "shear_modulus_GPa": 124, "young_modulus_GPa": 320, "poisson_ratio": 0.29, "elastically_stable": true, "elastic_constants_GPa": {"C11": 441, "C12": 194, "C13": 64.1, "C22": 460, "C23": 51.0, "C33": 740, "C44": 71.8, "C55": 70.2, "C66": 126}, "density_g_per_cm3": 7.33, "hydrostatic_bulk_modulus_GPa": 248, "bulk_modulus_bounds_GPa": [248, 251], "shear_modulus_bounds_GPa": [106, 142], "universal_anisotropy_index": 1.7, "bulk_over_shear_modulus": 2.01, "young_moduli_along_x_y_z_GPa": [357, 374, 729], "linear_compressibilities_along_x_y_z_per_TPa": [1.48, 1.43, 1.13], "longitudinal_sound_speed_km_per_s": 7.52, "transverse_sound_speed_km_per_s": 4.12, "mean_sound_speed_km_per_s": 4.59, "debye_temperature_K": 596, "minimum_lattice_thermal_conductivity_W_per_m_K": 1.7}, "ground_state": {"method": "r²SCAN", "program": "dft", "energy_above_hull_meV_per_atom": 11, "magnetic_order": "none"}, "run_times": {"this_property": ["r²SCAN relaxation in a fixed cell for the elastic constants, 6 runs (11 atoms, 144 k-points): from 9 s (6 steps) to 12 s (5 steps) on 16 vCPUs (AMD EPYC), summing to 64 s.", "r²SCAN relaxation in a fixed cell for the elastic constants (11 atoms, 144 k-points, 3 steps): 14 s on 4 vCPUs (AMD EPYC).", "Together these used 18 vCPU-minutes."]}}